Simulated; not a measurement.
{"formula": "Mg2TiO4", "space_group": "Fd-3m", "property": "dielectric response", "method": {"name": "r²SCAN perturbation theory, at 0 K", "program": "dft", "known_error": "In our tests against measurements, in r²SCAN, electronic permittivities under 5, in transition metals' compounds, were typically 10% off (4 crystals), and static ones under 20 were 4% off (85, mostly measured at room temperature)."}, "notes": ["The indices and the reflectance, at normal incidence, hold well below the gap and above the vibrations, and the polarisability is by Clausius and Mossotti's relation.", "Tensors have x along a and y in the plane of a and b, and a Born tensor is that of the atom at its site's listed position, with a row for each direction of the field.", "The listed frequencies are harmonic, at Γ and transverse, with each degenerate set given once. Stability away from Γ wasn't calculated.", "The remaining notes are on the crystal's structure and ground state.", "In a wide-gap oxide of Ti, V, Nb, Ta, Mo or W, the gap in r²SCAN is typically 0 to 15% below the measured edge of absorption, by our tests."], "values": {"static_permittivity": 9.57, "electronic_permittivity": 3.56, "ionic_permittivity": 6.01, "refractive_index": 1.89, "principal_refractive_indices": [1.887, 1.887, 1.887], "birefringence": 0.0, "reflectance_below_the_gap": 0.094, "electronic_polarisability_Å3_per_formula_unit": 8.08, "static_permittivity_tensor": [[9.57, 0, 0], [0, 9.57, 0], [0, 0, 9.57]], "electronic_permittivity_tensor": [[3.56, 0, 0], [0, 3.56, 0], [0, 0, 3.56]], "born_charges_e": [{"site": "Mg", "mean": 2.33, "tensor": [[2.33, -0.36, -0.36], [-0.36, 2.33, -0.36], [-0.36, -0.36, 2.33]]}, {"site": "Ti", "mean": 3.56}, {"site": "O", "mean": -2.05, "tensor": [[-2.05, -0.58, -0.58], [-0.58, -2.05, -0.58], [-0.58, -0.58, -2.05]]}], "infrared_active_frequencies_cm-1": [263, 389, 422, 652], "permittivity_that_each_adds": [0.01, 4.39, 0.17, 1.44], "other_optical_frequencies_cm-1": [208, 218, 307, 334, 334, 403, 496, 507, 527, 636, 762, 781], "highest_polar_longitudinal_frequency_cm-1": 833}, "measured": ["Measured on Mg2TiO4 (alloy, Fd-3m): highest zone-centre phonon 728 cm⁻¹ (Raman spectroscopy).", "Measured: refractive index 1.959 (cubic, at 589 nm).", "Measured: static permittivity 16 (ceramic).", "Measured: static permittivity 14 (ceramic, approximate).", "Measured: static permittivity 14.2 (ceramic, at microwave frequency)."], "structure": {"origin_choice": 2, "cell": {"a": 8.378}, "sites": [["Mg", "16c", 0, 0, 0], ["Ti", "8b", 0.375, 0.375, 0.375], ["O", "32e", 0.2482, 0.2482, 0.2482]], "relaxed_in": "r²SCAN", "starting_structure": "a calculated one from the Open Quantum Materials Database"}, "ground_state": {"method": "r²SCAN", "program": "dft", "energy_above_hull_meV_per_atom": 0, "magnetic_order": "none"}, "notes_on_the_results": {"notes": ["Of the 6.01 that the ions add to the mean permittivity, 4.39 comes from the vibration at 389 cm⁻¹ (kinetic energy 55% Mg and 45% O) and 1.44 from that at 652 cm⁻¹ (61% O and 35% Ti). The polar vibrations' mean frequency, weighted by what each adds and taken over inverse squares, is 424 cm⁻¹.", "The lowest optical vibration's kinetic energy is 78% Mg and 22% O, and the highest one's 100% O.", "The structure's symmetry forbids piezoelectricity."]}, "run_times": {"this_property": ["r²SCAN DFPT Γ-point phonons, permittivity and Born charges with their ground state (14 atoms, 4×4×4 k-mesh, further k-points of its own for the field's response): 22 s on 16 vCPUs (AMD EPYC)."]}}